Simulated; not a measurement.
{"formula": "Y2CoS", "space_group": "Cmcm", "property": "plasma frequency and Fermi velocity", "method": {"name": "r²SCAN", "program": "The DFT code and BoltzTraP2 26.3.1", "known_error": "In our tests on 28 metals, its plasma frequencies missed the measured ones by 13% in the median and were mostly too high, most of all in the magnets Fe and FeSn, at 1.7 and 2.6 times the measured."}, "notes": ["The sums over the Fermi surface are at 300 K, without spin–orbit coupling. The plasma frequency is Drude's, unscreened. All electrons are taken to have one mean free path λ, which isn't calculated. Correlations that make electrons heavier are left out.", "These are the figures of the magnetic order that is given, and can change much with that order.", "The remaining notes are on the crystal's structure and ground state.", "r²SCAN can give a metal moments that are too large, or that the real one lacks, and can choose the wrong order."], "caution": "Some of these results are doubtful; see the notes after them.", "values": {"plasma_frequency_eV": 2.42, "rms_fermi_velocity_1e5_m_per_s": 4.02, "resistivity_times_mean_free_path_1e-16_ohm_m2": 37.1, "lowest_plasma_frequency_eV": 0.83, "highest_plasma_frequency_eV": 3.26, "resistivity_times_mean_free_path_along_best_axis_1e-16_ohm_m2": 21.3, "resistivity_times_mean_free_path_along_worst_axis_1e-16_ohm_m2": 212}, "structure": {"cell": {"a": 3.949, "b": 22.398, "c": 3.87}, "sites": [["Y", "4c", 0, 0.0679, 0.25], ["Y", "4c", 0, 0.3139, 0.25], ["Co", "4c", 0, 0.4747, 0.25], ["S", "4c", 0, 0.1921, 0.25]], "relaxed_in": "r²SCAN", "starting_structure": "a calculated one from the Alexandria database"}, "ground_state": {"method": "r²SCAN", "program": "dft", "energy_above_hull_meV_per_atom": 0, "magnetic_order": "antiferromagnetic"}, "notes_on_the_results": {"notes": ["The plasma frequency is 3.26 eV along c, 2.50 along a and 0.83 along b, with a root mean square of 2.42. On their own k-mesh, these sums have 0.30 states per eV and atom at the Fermi level.", "The resistivity times λ is 21.3 × 10⁻¹⁶ Ω m² along c, 34.4 along a and 212 along b, with a harmonic mean of 37.1.", "A check of the slopes at some points suggests that the interpolation makes the plasma frequency about 3% too low."]}, "run_times": {"this_property": ["r²SCAN single point with band energies, 31 runs (16 atoms, 294 k-points, spin-polarised): from 38 s (bands at 70 k-points) to 2.1 min (bands at 634 k-points) on 16 vCPUs (AMD EPYC), summing to 46 min.", "BoltzTraP2, band interpolation and Boltzmann transport, 4 runs (16 atoms, 14 bands): from 3 s (70 irreducible k-points) to 9 s (1,239 irreducible k-points) on 4 vCPUs (Intel Xeon), summing to 20 s.", "BoltzTraP2, band interpolation and Boltzmann transport, 2 runs (16 atoms, 14 bands): 50 s (3,416 irreducible k-points) and 4.7 min (9,509 irreducible k-points) on 32 vCPUs.", "Together these used 15 vCPU-hours."]}}